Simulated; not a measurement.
{"property": "hyperfine couplings of a paramagnetic defect, as ESR and ENDOR would see them", "host": "rock-salt MgO", "formula": "MgO", "defect": "Li on a site of Mg next to N on a site of O", "symbol": "Li_Mg–N_O", "charge": 0, "spin_S": "1", "method": "Every coupling is calculated by DFT, and not measured, in the plane-wave PAW program VASP 6.6.1 (a patched build), with the tensors as in Szász, Hornos, Marsman and Gali (Phys. Rev. B 88, 075202). Each is under its method's name: the screened hybrid HSE06; DD-PBE0, an unscreened hybrid with a share of 1/ε∞ = 0.333 of exact exchange (with ε∞ from r²SCAN in our DFT code); the meta-GGA r²SCAN; or the GGA PBEsol. With less exact exchange a trapped carrier tends to spread further. The cell has 160 sites, on r²SCAN's lattice from our DFT code, with the Γ point alone, a cutoff of 435 eV and the PAW files Li_sv_GW, Mg_pv, N and O. The starting structure and the spin came from an earlier search over sites, shapes and spins, in r²SCAN and HSE06 in our DFT code. HSE06 relaxed it at that spin, aiming at forces under 0.05 eV/Å. Each method was then made self-consistent at that one structure and spin, from HSE06's orbitals. The contact term includes VASP's perturbative term for the core's polarisation at N and O, which VASP finds with a GGA's potential in every method. It leaves out the frozen core's polarisation at Mg. The calculation is scalar-relativistic, with no spin–orbit coupling, and so has no g shift and no orbital term. It has no vibrations either. Nuclear spins, moments and abundances are from EasySpin's table, after Stone (IAEA INDC(NDS)-0658 and 0650).", "lab_check": "For nuclei other than transition-metal guests' own, the method passed its check against 73 measured couplings of 45 centres: HSE06's median error in a coupling's size was 7%, with 65 within 30%. DD-PBE0's was 7%, r²SCAN's 10% and PBEsol's 19%. HSE06's median error in 16 measured quadrupole couplings' sizes was 8%, and 58 of 71 centres had the point group of their source's model. Signs weren't checked, and many of the measured values were read from abstracts or from others' tables. Another 8 measured centres have no finished calculation.", "known_error": "In tests in HSE06 on a few centres, the largest coupling of the atom with the most spin changed by up to 7% in a cell twice as large (5 centres, in SiC, AlN, Si₃N₄ and HfO₂), by up to 3% with a higher cutoff and finer grids (9 centres), and by under 1% when relaxed further (10). In the first two of those tests, weaker couplings changed by up to 11% and 6%. All of those were at the Γ point. For five more centres in smaller cells of InGaZnO₄, In₂O₃ and ZnO, three of them at a mean-value point, the higher cutoff and finer grids changed none by over 4%. In narrower gaps the spin reaches further, and the errors are larger: for Se⁺ in Si, in PBEsol, 512 sites on a mesh changed the nearest Si's coupling by about 20%, and a weaker one by over a factor of two. Each PAW file was tested on a few small radicals or free ions, against all-electron X2C in PySCF in the same functional, with the coupling's operator by our own code. Each isotope below has VASP's error in a for the worst test with s-like spin, and for the worst with pure p or d spin, whose a comes from polarisation alone, where there was such a test. Those errors are percentages of the all-electron HSE06 value, and a positive one lies on the side away from zero. With p or d spin, much of r²SCAN's and PBEsol's difference from HSE06 in a is this error in the core's treatment, so b and the atoms' spins compare the functionals more fairly. The field gradients weren't tested in that way. Quadrupole couplings of B, Zn, Ga, Ge and In may be somewhat off. Searching 61 defects again, with three times the random moves, found a lower state at 7 of their 183 stable charges (4%).", "definitions": "Couplings are for H = S·A·I, with the state's whole spin S, and include the sign of the isotope's magnetic moment. The isotropic part a is the contact term. The axial part b is half of the dipolar principal value of largest size, so an axial tensor has a + 2b along its axis and a − b across it. At g = 2, 28.0 MHz splits a line by 1 mT. Vzz is the electric field gradient's principal value of largest size, and η is |Vxx − Vyy|/|Vzz|. In the methods other than HSE06, b and Vzz are from the principal values whose axes lie nearest to HSE06's. An atom's spin is the net spin, in electrons, of all the space that is nearer to it than to any other atom, so a vacancy's is shared among its neighbours. The parts by angular momentum are those within its PAW sphere, which misses much of a diffuse orbital and can take in some of a neighbour's. Places are in Å from the defect's middle. They and the axes are in the Cartesian frame of the primitive cell below. A small v is a vacancy.", "notes": ["The quadrupole coupling of Li may be somewhat too large. "], "structure_in_HSE06": {"in_words": "One N lies on a 6-fold site of O, with 5 Mg at 2.19 to 2.25 Å and 1 Li at 2.28 Å. One Li lies on a 6-fold site of Mg, with 5 O at 1.96 to 2.16 Å and 1 N at 2.28 Å. Those two atoms are 2.28 Å apart.", "atoms_as_element_x_y_z_spin": ["N 0.00 0.00 -1.14 1.58", "Li 0.00 0.00 1.14 0.02", "O 0.00 0.00 3.09 0.00", "O -0.01 -2.15 0.93 0.03", "O -2.15 -0.01 0.93 0.03", "O 2.15 0.01 0.93 0.03", "O 0.01 2.15 0.93 0.03", "Mg 2.19 0.04 -1.13 0.01", "Mg -2.19 -0.04 -1.13 0.01", "Mg -0.04 -2.20 -1.13 0.01", "Mg 0.04 2.20 -1.13 0.01", "Mg 0.00 0.00 -3.39 0.02", "Mg 2.08 0.00 3.02 0.00", "Mg 0.00 -2.08 3.02 0.00", "Mg -2.08 0.00 3.02 0.00", "Mg 0.00 2.08 3.02 0.00", "O 2.07 -2.07 -1.16 0.05", "O -2.07 2.07 -1.16 0.05", "Mg 2.06 -2.06 0.94 0.00", "Mg -2.06 2.07 0.94 0.00"]}, "spin_on_all_atoms_by_element": {"HSE06": {"Li": 0.02, "Mg": 0.05, "N": 1.58, "O": 0.35}, "DD-PBE0": {"Li": 0.02, "Mg": 0.06, "N": 1.62, "O": 0.3}, "r²SCAN": {"Li": 0.01, "Mg": 0.04, "N": 1.5, "O": 0.44}, "PBEsol": {"Li": 0.02, "Mg": 0.06, "N": 1.36, "O": 0.56}}, "isotopes": {"¹⁴N": {"I": "1", "γ/2π_MHz/T": 3.078, "Q_barn": 0.02044, "natural_abundance_percent": 99.632, "tests_on_radicals": {"with s-like spin": {"all_electron_a_in_HSE06_MHz": 127, "VASP's_error_percent": {"HSE06": 2, "r²SCAN": 13, "PBEsol": 5}}, "with pure p spin": {"all_electron_a_in_HSE06_MHz": 26.2, "VASP's_error_percent": {"HSE06": 6, "r²SCAN": 67, "PBEsol": 22}}, "VASP's_error_in_b_in_HSE06_percent": 3}}, "⁷Li": {"I": "3/2", "γ/2π_MHz/T": 16.548, "Q_barn": -0.04, "natural_abundance_percent": 92.41, "tests_on_radicals": {"with s-like spin": {"all_electron_a_in_HSE06_MHz": 385, "VASP's_error_percent": {"HSE06": -5, "r²SCAN": -7, "PBEsol": -4}}}}, "¹⁷O": {"I": "5/2", "γ/2π_MHz/T": -5.774, "Q_barn": -0.0256, "natural_abundance_percent": 0.038, "tests_on_radicals": {"with s-like spin": {"all_electron_a_in_HSE06_MHz": -275, "VASP's_error_percent": {"HSE06": 3, "r²SCAN": 15, "PBEsol": 6}}, "with pure p spin": {"all_electron_a_in_HSE06_MHz": -58.8, "VASP's_error_percent": {"HSE06": 5, "r²SCAN": 69, "PBEsol": 19}}, "VASP's_error_in_b_in_HSE06_percent": 2}}, "²⁵Mg": {"I": "5/2", "γ/2π_MHz/T": -2.608, "Q_barn": 0.199, "natural_abundance_percent": 10.0, "tests_on_radicals": {"with s-like spin": {"all_electron_a_in_HSE06_MHz": -177, "VASP's_error_percent": {"HSE06": 0, "r²SCAN": -6, "PBEsol": 0}}, "VASP's_error_in_b_in_HSE06_percent": 1}}}, "about_the_shells": "No symmetry was imposed on the runs. The approximate point group has those of the crystal's operations that keep the nearby atoms within 0.07 Å (0.2 Å in a flexible network, if its bonds match), and the main spins and their couplings within 15%, in HSE06 or on a mesh if one was run. Spins and tensors are averaged over it, since the supercell and its k-point often have less symmetry than the defect. Where they split like nuclei by more than that, the group found is too low. A shell is the nuclei of one element that lie about as far from the defect's middle and whose principal values match within about 5% of the largest, by symmetry or by chance. Its values are their mean, and its place, neighbours and axis are those of one of them. Only the defect's own atoms, those with the most spin and the most strongly coupled are given, and none that lies nearly as close to the defect's image in the next cell. The values are for one frozen structure, whose spin can be gathered on fewer atoms than ESR finds. A real centre that hops or tunnels between like distortions shows their average, and one on another of the host's sites may differ.", "approximate_point_group": "C2v", "shells": [{"nucleus": "¹⁴N", "count": 1, "role": "the defect's own and the one with the most spin in HSE06", "place_Å": "0.00 0.00 -1.14", "neighbours": "5 Mg at 2.19 to 2.25 Å and 1 Li at 2.28 Å", "spin_on_each_atom": {"HSE06": 1.579, "DD-PBE0": 1.624, "r²SCAN": 1.501, "PBEsol": 1.364}, "spin_in_its_sphere_in_HSE06": {"s": 0.029, "p": 1.057}, "isotropic_a_MHz": {"HSE06": 11.0, "DD-PBE0": 12.0, "r²SCAN": 33.5, "PBEsol": 11.5}, "core's_part_of_a_in_HSE06_MHz": -38.0, "axial_b_MHz": {"HSE06": -19.4, "DD-PBE0": -19.8, "r²SCAN": -18.5, "PBEsol": -16.3}, "principal_values_in_HSE06_MHz": [31.2, 29.6, -27.7], "axis_of_b_in_HSE06": "0.71 0.71 0.00", "quadrupole_coupling_eQVzz/h_MHz": {"HSE06": -7.42, "DD-PBE0": -7.63, "r²SCAN": -7.01, "PBEsol": -6.22}, "η_in_HSE06": 0.0}, {"nucleus": "⁷Li", "count": 1, "role": "the defect's own", "place_Å": "0.00 0.00 1.14", "from_the_nearest_atom_with_the_most_spin_Å": 2.28, "neighbours": "5 O at 1.96 to 2.16 Å and 1 N at 2.28 Å", "spin_on_each_atom": {"HSE06": 0.017, "DD-PBE0": 0.018, "r²SCAN": 0.015, "PBEsol": 0.016}, "spin_in_its_sphere_in_HSE06": {"p": 0.001}, "isotropic_a_MHz": {"HSE06": -0.08, "DD-PBE0": 0.15, "PBEsol": -0.36}, "axial_b_MHz": {"HSE06": 2.39, "DD-PBE0": 2.47, "r²SCAN": 2.25, "PBEsol": 2.01}, "principal_values_in_HSE06_MHz": [4.69, -2.58, -2.36], "axis_of_b_in_HSE06": "0.00 0.00 1.00", "quadrupole_coupling_eQVzz/h_MHz": {"HSE06": 0.04, "DD-PBE0": 0.04, "r²SCAN": 0.02, "PBEsol": 0.01}}, {"nucleus": "¹⁷O", "count": 2, "place_Å": "2.07 -2.07 -1.16", "from_the_nearest_atom_with_the_most_spin_Å": 2.92, "neighbours": "6 Mg at 2.09 to 2.14 Å", "spin_on_each_atom": {"HSE06": 0.048, "DD-PBE0": 0.043, "r²SCAN": 0.056, "PBEsol": 0.065}, "spin_in_its_sphere_in_HSE06": {"s": 0.001, "p": 0.043}, "isotropic_a_MHz": {"HSE06": -4.19, "DD-PBE0": -4.62, "r²SCAN": -5.38, "PBEsol": -2.59}, "core's_part_of_a_in_HSE06_MHz": 3.52, "axial_b_MHz": {"HSE06": -4.49, "DD-PBE0": -4.11, "r²SCAN": -5.13, "PBEsol": -5.43}, "principal_values_in_HSE06_MHz": [-13.2, 0.3, 0.29], "axis_of_b_in_HSE06": "0.71 -0.71 0.00", "quadrupole_coupling_eQVzz/h_MHz": {"HSE06": -1.02, "DD-PBE0": -0.96, "r²SCAN": -1.12, "PBEsol": -1.15}, "η_in_HSE06": 0.54}, {"nucleus": "¹⁷O", "count": 4, "place_Å": "-0.01 -2.15 0.93", "from_the_nearest_atom_with_the_most_spin_Å": 2.98, "neighbours": "5 Mg at 2.06 to 2.09 Å and 1 Li at 2.16 Å", "spin_on_each_atom": {"HSE06": 0.03, "DD-PBE0": 0.026, "r²SCAN": 0.038, "PBEsol": 0.048}, "spin_in_its_sphere_in_HSE06": {"s": 0.001, "p": 0.027}, "isotropic_a_MHz": {"HSE06": -2.77, "DD-PBE0": -2.94, "r²SCAN": -3.63, "PBEsol": -1.94}, "core's_part_of_a_in_HSE06_MHz": 2.21, "axial_b_MHz": {"HSE06": -2.92, "DD-PBE0": -2.62, "r²SCAN": -3.57, "PBEsol": -4.02}, "principal_values_in_HSE06_MHz": [-8.62, 0.17, 0.13], "axis_of_b_in_HSE06": "0.00 0.77 -0.63", "quadrupole_coupling_eQVzz/h_MHz": {"HSE06": -0.47, "DD-PBE0": -0.45, "r²SCAN": -0.52, "PBEsol": -0.57}, "η_in_HSE06": 0.46}, {"nucleus": "¹⁷O", "count": 4, "place_Å": "2.08 0.01 -3.25", "from_the_nearest_atom_with_the_most_spin_Å": 2.96, "neighbours": "6 Mg at 2.09 to 2.13 Å", "spin_on_each_atom": {"HSE06": 0.028, "DD-PBE0": 0.025, "r²SCAN": 0.033, "PBEsol": 0.04}, "spin_in_its_sphere_in_HSE06": {"s": 0.001, "p": 0.025}, "isotropic_a_MHz": {"HSE06": -2.32, "DD-PBE0": -2.55, "r²SCAN": -2.99, "PBEsol": -1.45}, "core's_part_of_a_in_HSE06_MHz": 2.11, "axial_b_MHz": {"HSE06": -2.82, "DD-PBE0": -2.59, "r²SCAN": -3.21, "PBEsol": -3.5}, "principal_values_in_HSE06_MHz": [-7.96, 0.51, 0.48], "axis_of_b_in_HSE06": "0.72 0.00 -0.69", "quadrupole_coupling_eQVzz/h_MHz": {"HSE06": -0.52, "DD-PBE0": -0.49, "r²SCAN": -0.56, "PBEsol": -0.58}, "η_in_HSE06": 1.0}, {"nucleus": "²⁵Mg", "count": 4, "place_Å": "2.19 0.04 -1.13", "from_the_nearest_atom_with_the_most_spin_Å": 2.19, "neighbours": "5 O at 2.03 to 2.12 Å and 1 N at 2.19 Å", "spin_on_each_atom": {"HSE06": 0.007, "DD-PBE0": 0.008, "r²SCAN": 0.005, "PBEsol": 0.007}, "spin_in_its_sphere_in_HSE06": {"s": -0.001, "d": 0.002}, "isotropic_a_MHz": {"HSE06": 1.66, "DD-PBE0": 1.52, "r²SCAN": 1.81, "PBEsol": 1.62}, "axial_b_MHz": {"HSE06": -0.53, "DD-PBE0": -0.54, "r²SCAN": -0.47, "PBEsol": -0.44}, "principal_values_in_HSE06_MHz": [2.18, 2.18, 0.6], "axis_of_b_in_HSE06": "1.00 0.04 0.01", "quadrupole_coupling_eQVzz/h_MHz": {"HSE06": 1.9, "DD-PBE0": 2.27, "r²SCAN": 1.1, "PBEsol": 0.03}, "η_in_HSE06": 0.95}, {"nucleus": "²⁵Mg", "count": 1, "place_Å": "0.00 0.00 -3.39", "from_the_nearest_atom_with_the_most_spin_Å": 2.25, "neighbours": "5 O at 2.00 to 2.09 Å and 1 N at 2.25 Å", "spin_on_each_atom": {"HSE06": 0.025, "DD-PBE0": 0.025, "r²SCAN": 0.023, "PBEsol": 0.025}, "spin_in_its_sphere_in_HSE06": {"p": 0.004, "d": 0.004}, "isotropic_a_MHz": {"HSE06": 0.67, "DD-PBE0": 0.52, "r²SCAN": 0.69, "PBEsol": 0.28}, "axial_b_MHz": {"HSE06": -0.81, "DD-PBE0": -0.83, "r²SCAN": -0.79, "PBEsol": -0.71}, "principal_values_in_HSE06_MHz": [1.49, 1.48, -0.96], "axis_of_b_in_HSE06": "0.00 0.00 1.00", "quadrupole_coupling_eQVzz/h_MHz": {"HSE06": 4.22, "DD-PBE0": 4.64, "r²SCAN": 3.47, "PBEsol": 2.29}, "η_in_HSE06": 0.02}, {"nucleus": "¹⁷O", "count": 2, "place_Å": "-2.13 -2.13 -1.16", "from_the_nearest_atom_with_the_most_spin_Å": 3.01, "neighbours": "6 Mg at 2.09 to 2.11 Å", "spin_on_each_atom": {"HSE06": -0.003, "DD-PBE0": -0.003, "r²SCAN": -0.004, "PBEsol": -0.003}, "spin_in_its_sphere_in_HSE06": {"p": -0.002}, "isotropic_a_MHz": {"HSE06": 1.32, "DD-PBE0": 1.34, "r²SCAN": 1.68, "PBEsol": 1.37}, "core's_part_of_a_in_HSE06_MHz": -0.17, "axial_b_MHz": {"HSE06": -0.14, "DD-PBE0": -0.13, "r²SCAN": -0.09, "PBEsol": -0.12}, "principal_values_in_HSE06_MHz": [1.48, 1.45, 1.03], "axis_of_b_in_HSE06": "0.71 0.71 0.02", "quadrupole_coupling_eQVzz/h_MHz": {"HSE06": -0.3, "DD-PBE0": -0.29, "r²SCAN": -0.34, "PBEsol": -0.35}, "η_in_HSE06": 0.88}], "zero_field_splitting": {"about": "It's for H = D(Sz² − S(S+1)/3) + E(Sx² − Sy²), and has only the electrons' magnetic dipole interaction, in one spin-polarised determinant. That leaves out spin–orbit coupling, which matters beside heavier atoms, or where two spins share one atom or a diatomic. It isn't corrected for spin contamination, which can change it by tens of per cent. A D or an E under about 150 MHz can be wholly the supercell's, and where E is near D/3, D's sign means little. Unless symmetry makes it zero, a small E beside a large D is rough, and is given only as a bound. It missed its check against 8 measured centres in diamond, SiC and h-BN: HSE06's median error in D's size was 42%, with 6 too large, and PBEsol's was 23%.", "D_MHz": {"HSE06": 40127, "DD-PBE0": 42420, "r²SCAN": 37814, "PBEsol": 29155}, "size_of_E_MHz": {"HSE06": "under 420", "DD-PBE0": "under 430", "r²SCAN": "under 480", "PBEsol": "under 360"}, "axis_in_HSE06": "0.71 0.71 0.00"}, "agreement_between_methods": {"about": "Each is against HSE06. The overlap is 1 − Σ|s − s′|/Σ(|s| + |s′|) over all atoms, and is 1 where their spins are the same. The counts and the mean are over the shells above that have a principal value of 5 MHz or more in HSE06, and the mean is of the changes' sizes, in the principal value whose axis lies nearest to that of HSE06's largest.", "DD-PBE0": {"overlap_of_the_atoms'_spins": 0.98, "shells_with_the_same_sign_of_a": "4 of 4", "same_strongest_shell": true, "mean_change_in_the_largest_principal_value_percent": 4}, "r²SCAN": {"overlap_of_the_atoms'_spins": 0.95, "shells_with_the_same_sign_of_a": "4 of 4", "same_strongest_shell": true, "mean_change_in_the_largest_principal_value_percent": 33}, "PBEsol": {"overlap_of_the_atoms'_spins": 0.89, "shells_with_the_same_sign_of_a": "4 of 4", "same_strongest_shell": true, "mean_change_in_the_largest_principal_value_percent": 7}}, "host_crystal": {"space_group": "Fm-3m", "primitive_cell_Å": ["2.1019 -2.1019 0.0000", "-2.1019 0.0000 -2.1019", "2.1019 2.1019 0.0000"], "supercell_matrix": [[1, 4, 5], [-1, -2, 3], [3, -2, -1]], "nearest_image_Å": 12.6}, "run_times": ["a rough start in PBEsol or PBEsol+U, an HSE06 relaxation, and the couplings in HSE06 and then in the three other methods, in VASP (160 atoms): 4,430 s on 16 vCPUs (Intel Xeon)."]}